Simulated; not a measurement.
{"formula": "Fr2CuH3", "space_group": "C2/c", "property": "spin–orbit splittings at the band edges", "method": {"name": "r²SCAN with spin–orbit coupling", "program": "dft", "known_error": "In our tests on 11 semiconductors with no atom heavier than tellurium, r²SCAN's split-off energies were typically 5% under the measured ones (in Carrier and Wei, arXiv:cond-mat/0403409), while its gaps are usually too narrow, and its spin splittings have had only one test against measurement (Sakano et al., arXiv:1205.3005)."}, "notes": ["The bands, and so the gap, were made self-consistent with spin–orbit coupling, with no atom moved.", "The crystal has an inversion, which with time reversal keeps every level twofold, so no band's spins are split.", "Coordinates of k are in the reciprocal axes of the conventional cell.", "The remaining notes are on the crystal's structure and ground state.", "Nearly all the compounds of Fr from which the hull is built are copies of like elements' compounds, so a missing competing phase is likelier than usual.", "The gap in r²SCAN is typically 20 to 30% too narrow, by our tests."], "values": {"r²SCAN_gap_without_the_coupling_eV": 1.45, "r²SCAN_gap_with_the_coupling_eV": 1.41, "valence_top_at": "near k = (0.63, 0, −0.33)", "conduction_bottom_at": "zone-boundary point k = (1, 0, 0)", "valence_spin_splitting_meV": 0, "valence_spin_splitting_coefficient_α_eV_Å": 0, "conduction_spin_splitting_meV": 0, "conduction_spin_splitting_coefficient_α_eV_Å": 0}, "structure": {"cell": {"a": 10.769, "b": 7.522, "c": 8.895, "beta": 121.28}, "sites": [["Fr", "8f", 0.1585, 0.1958, 0.1757], ["Cu", "4e", 0, 0.5901, 0.25], ["H", "4e", 0, 0.8052, 0.25], ["H", "8f", 0.1247, 0.4822, 0.4163]], "relaxed_in": "r²SCAN", "starting_structure": "a guess, made by putting other elements into another crystal's structure, with its cell estimated from like compounds, by learned potentials and a fit to DFT's volumes"}, "ground_state": {"method": "r²SCAN", "program": "dft", "energy_above_hull_meV_per_atom": 0, "magnetic_order": "none"}, "notes_on_the_results": {"notes": ["Without the coupling, neither edge is a threefold level that lies clear of the other bands, so no split-off energy is given."]}, "run_times": {"this_property": ["r²SCAN+SOC single point with band energies (12 atoms, 36 k-points, with a search for the band edges over many further k-points): 3.1 min on 16 vCPUs (AMD EPYC)."]}}